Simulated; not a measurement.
{"formula": "Cu2O", "space_group": "Pn-3m", "property": "point defect", "of": {"defect": "Zn on Cu's site"}, "method": {"name": "r²SCAN supercell at one k-point, searched from several starting structures in PBEsol, corrected for its size, and set against HSE06's band edges, with the energies of the states that are stable or nearly so from a larger supercell of 120 atoms", "program": "VASP 6.6.1, with our DFT code for the band edges and the permittivity, and pydefect 0.10.1 for the correction", "known_error": "Twenty donors' levels were 0.15 eV from measured ones on average, but the seven deeper than 0.1 eV were 0.4 off and the worst 1.4; formation energies were 0.5 eV off for Schottky and Frenkel pairs, nearly all in halides, and a like calculation of neutral oxygen vacancies was 0.8 eV off; those tests had no larger supercell."}, "notes": ["Charges from +1 to −1 were calculated, in a supercell of 54 atoms whose images lie 9.5 Å apart. There, at one mean-value k-point, away from Γ, VASP relaxed eight defect structures with PBEsol, and then, with r²SCAN, the best at each charge that the defect held. A relaxation stops, often at its first step in the second functional, once it is predicted to gain under 4 meV more in the first or 8 meV in the second, and that gain is counted. One that runs out of steps may have up to 50 meV left. The size correction (after Kumagai and Oba) uses a static permittivity of 9.2.", "O₂ is taken as no richer than at 1000 K and 1 bar, and all else is at 0 K.", "Only the nearest neighbours are listed, so longer bonds may be left out.", "The remaining notes are on the crystal's structure and ground state.", "r²SCAN binds monovalent Cu in oxides too weakly against divalent Cu and the metal, by about 0.1 eV for each Cu atom in our test against measurement. So it makes Cu₂O unstable against CuO and Cu, though the real one is stable.", "r²SCAN puts Cu's and Ag's filled d levels too high, so such a compound's gap is typically 0.8 to 1.5 eV too narrow, and can close."], "caution": "Some of these results are doubtful; see the notes after them.", "structure": {"origin_choice": 2, "cell": {"a": 4.246}, "sites": [["Cu", "4b", 0, 0, 0], ["O", "2a", 0.25, 0.25, 0.25]], "relaxed_in": "r²SCAN", "starting_structure": "a measured one from the Crystallography Open Database"}, "values": {"host_band_gap_eV": 2.03, "stable_charges": [1, 0], "further_charges_may_be_stable": true, "transition_levels": [{"charges": "+1/0", "above_valence_band_eV": 1.29, "below_conduction_band_eV": 0.74}], "formation_energy_with_fermi_level_at_valence_band_top_eV": {"+1": 0.71, "0": 2.0}, "formation_energy_with_fermi_level_in_mid_gap_eV": 1.73, "growth_for_these_energies": {"favours_the_defect": "most", "chemical_potentials_from_elements_at_0_K_eV": {"Zn": -1.73, "Cu": 0.0}, "in_equilibrium_with": ["the phases into which the crystal would decompose, in its place", "elemental Cu", "solid ZnO from the Materials Project"]}, "unpaired_electrons": {"+1": 0, "0": 1}, "capture_of_a_carrier": {"charge_before": 0, "captures": "hole", "zero_phonon_line_eV": 1.29, "relaxation_energy_eV": 0.06, "mean_phonon_energy_meV": null, "huang_rhys_factor": null, "classical_barrier_to_nonradiative_capture_eV": null, "emission_peak_if_radiative_eV": 1.23, "emission_width_at_300_K_eV": 0.13}}, "ground_state": {"method": "r²SCAN", "program": "our DFT code", "energy_above_hull_meV_per_atom": 27, "magnetic_order": "none"}, "notes_on_the_results": {"notes": ["Aligned by the mean electrostatic potential, HSE06's valence-band top lies 0.85 eV below r²SCAN's, and its conduction-band bottom 0.39 eV above r²SCAN's, whose gap is 0.79 eV with the supercell's settings. Unless it is said below, a deep level stays put while those edges move, so its depth changes by that edge's shift.", "With r²SCAN, VASP also relaxed the states that are stable or nearly so in a larger supercell, of 120 atoms whose images lie 12.7 Å apart, and corrected them likewise. That changed their energies by +0.01 eV at +1, −0.01 eV at 0 and −0.11 eV at −1. The results include those changes, while the structures, the relaxation that follows a capture and any other state's energy are the first cell's. Counting from the valence-band top, the first cell alone gave (+1/0) at 1.31 eV; (0/−1) at 1.92 eV. Not all of that is settled. A still larger cell might move (0/−1) by up to as much again, either way.", "At a charge of +1, it has 2 O at 1.87 Å, where Cu had 2 O at 1.84 Å. At a charge of 0, with one unpaired electron and 37% of the atoms' spin on two Cu and one Zn, it has 2 O at 1.95 Å, where Cu had 2 O at 1.84 Å, and lies 0.7 Å off the site. At a charge of −1, it has 2 O at 1.99 Å, where Cu had 2 O at 1.84 Å, and lies 0.7 Å off the site.", "These energies put the crystal 27 meV per atom above its competing phases of other formulas, which is within the functional's error, so it is taken as level with them, which narrows the chemical potentials' range or fixes them.", "At a charge of 0 the defect can capture a hole from the valence-band top, which frees 1.29 eV. The atoms then move, by 7.1 amu^½ Å in mass-weighted distance, and give 0.06 eV to phonons, so the emission peaks at 1.23 eV. They relax too little within the cell for the phonons' energy to be told from noise, but by a classical estimate the band is 0.13 eV wide at half its height at 300 K. As it came, that energy is 46 meV, for a Huang–Rhys factor of 1.3, which is only for information. The two states' parabolas cross 6.5 eV up, which is the classical barrier to capture without light. Any error in HSE06's gap passes into these energies. With so little relaxation the barrier can't be told from noise either. In our tests in GaN, this method's emission peaks were 0.15 to 0.9 eV too low.", "The energy at a charge of −1 turns on whether one of its orbitals shifts with a band edge from r²SCAN to HSE06, so neither that nor its levels are settled. Whether a charge more negative than 0 is stable isn't known, since that turns on an energy that this method can't give.", "These numbers aren't settled, and are only for information. With the Fermi level at the valence-band top, the formation energy came out at 3.82 eV at a charge of −1. Counted from the valence-band top, the runs put the level (0/−1) at 1.82 eV."]}, "run_times": {"this_property": ["Our DFT code, r²SCAN single point (6 atoms, 108 k-points): 4 s on 4 vCPUs (AMD EPYC).", "Our DFT code, HSE06 single point (6 atoms, 256 k-points): 11 s on 16 vCPUs (AMD EPYC).", "Our DFT code, r²SCAN single point with band energies (6 atoms, 256 k-points, bands at 4 k-points): 6 s on 4 vCPUs (AMD EPYC).", "Our DFT code, r²SCAN DFPT Γ-point phonons, permittivity and Born charges with their ground state (6 atoms, 500 k-points, 500-point k-mesh for the density and further k-points of its own for the field's response): 13 s on 16 vCPUs (AMD EPYC).", "pydefect, finite-size charge corrections, 11 runs: 2 s each on 4 vCPUs (Intel Xeon), summing to 22 s.", "Its runs, timed or not, include those on the perfect crystal, and any on an element, but not those behind its hull of competing phases."]}}